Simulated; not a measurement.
{"formula": "CaHf(PO4)2", "space_group": "C2/m", "property": "Bader charges", "method": {"name": "r²SCAN, with Bader's analysis of the density", "program": "our DFT code", "known_error": "In our tests on over 100 crystals, our DFT code's and VASP's mean charges of an element differed by 0.01 e in the median, and by about 0.3 e at most, in perchlorates, where our DFT code's match a calculation with all the electrons."}, "notes": ["Sites are numbered by element in the order of the structure's list, and are given only where an element's atoms differ by 0.05 e or more.", "A Bader charge is not an oxidation state: in a salt it's usually smaller, and in an alloy it also counts how the atoms share the space.", "Our own script averages the atoms' charges, and gives any maximum of the density on a bond between two like atoms of a non-metal or metalloid to those atoms.", "The values leave out spin–orbit coupling.", "The remaining notes are on the crystal's structure and ground state.", "The gap in r²SCAN is typically 20 to 30% too narrow, by our tests."], "caution": "The crystal's structure or ground state is in some doubt; see the notes after the results.", "values": {"mean_charges_e": {"Ca": 1.7, "Hf": 2.83, "P": 3.89, "O": -1.54}, "charges_of_unlike_sites_e": {"O1": -1.52, "O2": -1.57, "O3": -1.54}, "mean_basin_volumes_Å3": {"Ca": 12.7, "Hf": 9.9, "P": 2.8, "O": 15.9}}, "structure": {"cell": {"a": 8.19, "b": 5.335, "c": 7.172, "beta": 89.69}, "sites": [["Ca", "2a", 0, 0, 0], ["Hf", "2c", 0, 0, 0.5], ["P", "4i", 0.3575, 0, 0.2641], ["O", "4i", 0.2396, 0, 0.4313], ["O", "4i", 0.2763, 0, 0.0777], ["O", "8j", 0.033, 0.2621, 0.7147]], "relaxed_in": "r²SCAN", "starting_structure": "a calculated one, made by putting other elements into a structure from the Materials Project or the Crystallography Open Database and relaxing it with the learned potential PET-OMat"}, "ground_state": {"method": "r²SCAN", "program": "our DFT code", "energy_above_hull_meV_per_atom": 35, "magnetic_order": "none"}, "notes_on_the_results": {"notes": ["The remaining notes are on the crystal's structure and ground state.", "The crystal lies 35 meV per atom above another structure of this formula, one built by analogy with a form of CaZrP₂O₈, in space group Pnma."]}, "run_times": {"this_property": ["Our DFT code, r²SCAN single point with Bader charges (12 atoms, 240 k-points): 27 s on 4 vCPUs (AMD EPYC)."]}}